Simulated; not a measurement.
{"formula": "Ca2VO3", "space_group": "P-3m1", "property": "orbital make-up of the electronic states", "method": {"name": "r²SCAN+U (U = 1 eV on V), with Löwdin's projections of the states", "program": "our DFT code", "known_error": "In our tests on eleven compounds of Cr to Ni, VASP's U, which acts on other orbitals than our DFT code's, gave the d states 1 to 9 points more of the valence edge, in one made the lowest empty state another band's, and moved the d states' centre up by up to 0.4 eV and the anion's p down by up to 0.6 in the five where those were compared, while another choice of orbitals often changes a share by 10 to 60% of itself."}, "notes": ["Our DFT code projects the states on free atoms' orbitals, made orthogonal by Löwdin's method, and our own script averages over energy, so counts and shares are approximate.", "A shell's centre is the mean energy of the middle 80% of its filled states, over all its element's atoms, and its marks are the means around their 10% and 90% points. Its count includes its share of the bonds, so a formally empty shell has one too.", "What a shell has below the lowest energy that is counted, as in the 2s bands of N, O and F, is left out, so its count can be short.", "Energies are from the valence-band top, and states are counted down to −12 eV. A shell may have gaps between its marks, so its centre is a mean and needn't be a level. Weight in a distant band can pull a mark far out, and the centre too.", "The U lowers the filled states of the shell that it acts on and raises the empty ones, so these figures depend on its size.", "The shares of the highest filled and the lowest empty state are means over any states that are degenerate with them. Those within 0.3 eV can differ, since a flatter band nearby can outweigh that state.", "The rest of the states lies in shells that aren't named, such as most elements' outer s, or in no orbital, as between the atoms. Most metals' empty p shells aren't projected on, so their neighbours' counts and shares take in part of that weight.", "The empty d shell of Ca is projected on for the shares, and not for the counts.", "The d shell of Ca is wide enough to take in part of the neighbours' states, so its weight in the filled states can be too high.", "The remaining notes are on the crystal's structure and ground state.", "In our tests on oxides, the gap in r²SCAN with a U missed measured ones by 0.5 eV on average, and was about as often too wide as too narrow.", "r²SCAN+U can choose the wrong magnetic order, or give one to a crystal that really has none."], "caution": "The crystal's structure or ground state is in some doubt; see the notes after the results.", "values": {"filled_shells": {"V 3d": {"electrons_per_atom": 3.5, "centre_eV": -1.18, "lower_mark_eV": -4.8, "upper_mark_eV": -0.1}, "O 2p": {"electrons_per_atom": 5.3, "centre_eV": -4.11, "lower_mark_eV": -5.4, "upper_mark_eV": -3.2}}, "shares_within_0.3_eV_of_the_valence_band_top_percent": {"V 3d": 86, "O 2p": 11, "Ca 3d": 2, "the rest": 1}, "shares_within_0.3_eV_of_the_conduction_band_bottom_percent": {"Ca 3d": 76, "V 3d": 17, "O 2p": 6, "the rest": 2}, "shares_of_the_highest_filled_state_percent": {"V 3d": 83, "O 2p": 15, "Ca 3d": 1, "the rest": 1}, "shares_of_the_lowest_empty_state_percent": {"Ca 3d": 68, "V 3d": 25, "O 2p": 5, "the rest": 2}}, "structure": {"cell": {"a": 3.285, "c": 7.888}, "sites": [["Ca", "2d", "1/3", "2/3", 0.3215], ["V", "1a", 0, 0, 0], ["O", "1b", 0, 0, 0.5], ["O", "2d", "1/3", "2/3", 0.8547]], "relaxed_in": "r²SCAN+U (U = 1 eV on V)", "starting_structure": "a calculated one from the Open Quantum Materials Database"}, "ground_state": {"method": "r²SCAN+U", "program": "our DFT code", "energy_above_hull_meV_per_atom": 27, "magnetic_order": "antiferromagnetic"}, "notes_on_the_results": {"notes": ["The remaining notes are on the crystal's structure and ground state.", "The lowest calculated mixture of competing phases rests on the fitted energy of V, with which that metal's compounds are usually off by 0.1 eV for each of its atoms, and seldom by over 0.3. Alloys and other metal-rich compounds of V are left out in r²SCAN+U, and one of them might lower the mixture.", "A non-collinear magnetic order, of which none was calculated, is likely to be lower.", "In its magnetic order, a distortion shifts atoms by up to 0.03 Å, which is averaged out in the structure that is given."]}, "run_times": {"this_property": ["Our DFT code, r²SCAN+U single point with density of states, 2 runs (24 atoms, 80 k-points, 630-point k-mesh for the density of states, spin-polarised): 44 to 62 s each on 16 vCPUs (AMD EPYC).", "Of these, the runs added for the analysis of the shells (methods run: r²SCAN+U) used 12 vCPU-minutes.", "Of these, the runs added for the analysis of the band edges (methods run: r²SCAN+U) used 17 vCPU-minutes.", "A calculation may also rest on runs that weren't added for it."]}}